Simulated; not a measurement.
{"formula": "Eu(SO4)(OH)", "space_group": "P2_1/c", "property": "a calculation that gave no result", "of": {"calculation": "magnetocrystalline anisotropy", "settings": {"functional": "r2SCAN", "self-consistent": true}}, "method": {"name": "magnetocrystalline anisotropy, for the crystal as relaxed in r²SCAN", "program": "dft"}, "notes": ["The remaining notes are on the crystal's structure and ground state.", "r²SCAN puts Eu's filled 4f levels too high, which narrows the gap of a compound of divalent Eu or closes it, and its volume can be 5% too small. It also binds trivalent Eu too weakly, by about 0.6 eV for each Eu atom beyond its usual error, in our test against measurement.", "Beside the open 4f shell of trivalent Ce, Eu or Yb, the gap in r²SCAN usually opens at the 4f levels, and was 4 to 8 times too narrow in our tests on five oxides.", "r²SCAN can choose the wrong magnetic order, or give one to a crystal that really has none."], "caution": "The crystal's structure or ground state is in some doubt; see the notes after the results.", "structure": {"cell": {"a": 4.456, "b": 12.336, "c": 6.984, "beta": 111.12}, "sites": [["Eu", "4e", 0.1614, 0.063, 0.3015], ["H", "4e", 0.2064, 0.6533, -0.028], ["S", "4e", 0.4104, 0.1466, 0.892], ["O", "4e", 0.1969, 0.0692, 0.9506], ["O", "4e", 0.2377, 0.2493, 0.8268], ["O", "4e", 0.2287, 0.5829, 0.0379], ["O", "4e", 0.297, 0.6649, 0.4295], ["O", "4e", 0.4802, 0.0984, 0.7196]], "relaxed_in": "r²SCAN", "starting_structure": "a measured one from the Crystallography Open Database"}, "ground_state": {"method": "r²SCAN", "program": "dft", "energy_above_hull_meV_per_atom": 0, "magnetic_order": "ferromagnetic", "kind_of_order_is_decided_in_this_method": false}, "notes_on_the_results": {"notes": ["The anisotropy is not settled, since the spins' response to spin–orbit coupling comes out unstable. An unstable response may be the method's fault, or the calculated collinear order may be no minimum.", "The remaining notes are on the crystal's structure and ground state.", "Its Eu has a moment of about 6 μB, which marks it as trivalent, or nearly so. The real trivalent ion has no moment in its ground state, since its orbital moment, which is left out here, cancels its spin. r²SCAN also puts its one empty majority-spin 4f level at or just above the Fermi level, which closes any real gap or makes it far too narrow.", "The magnetic order is undecided, since the lowest states are too close to rank with confidence."]}, "run_times": {"this_calculation": ["r²SCAN single point with force-theorem magnetic anisotropy, stopped by an error, 3 runs (32 atoms, 48 k-points, spin-polarised): 1.7 to 3.2 min each on 16 vCPUs (AMD EPYC), summing to 7.0 min."]}}